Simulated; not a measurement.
{"formula": "GaCrGeO6", "space_group": "P4_2nm", "property": "band gap", "method": {"name": "HSE06, without phonons or spin–orbit coupling", "program": "dft", "known_error": "In our tests on 44 magnetic insulators of 3d metals, HSE06 missed the measured gap, mostly an edge of absorption, by 0.7 eV on average, and was usually too wide."}, "notes": ["The least direct gap is taken within one spin.", "HSE06 can hold up moments and open a false gap in a compound that is really a metal, as many with one d electron or a mixed valence are.", "The remaining notes are on the crystal's structure and ground state.", "r²SCAN+U can choose the wrong magnetic order, or give one to a crystal that really has none."], "caution": "The crystal's structure or ground state is in some doubt; see the notes after the results.", "values": {"band_gap_eV": 0.87, "gap_type": "indirect", "valence_top_at": "Γ", "conduction_bottom_at": "M", "least_direct_gap_eV": 1.15, "least_direct_gap_at": "Γ", "sizes_of_the_largest_moments_within_atomic_spheres_μB": {"Cr": 1.1}}, "structure": {"cell": {"a": 4.425, "c": 8.733}, "sites": [["Ga", "2a", 0, 0, 0], ["Cr", "2a", 0, 0, 0.3337], ["Ge", "2a", 0, 0, 0.667], ["O", "4c", 0.1889, 0.1889, 0.4978], ["O", "4c", 0.1996, 0.1996, 0.1717], ["O", "4c", 0.2031, 0.2031, 0.8274]], "relaxed_in": "r²SCAN+U (U = 1 eV on Cr)", "starting_structure": "a calculated one from the Alexandria database"}, "ground_state": {"method": "r²SCAN+U", "program": "dft", "energy_above_hull_meV_per_atom": 91, "band_gap_eV": 0.0, "magnetic_order": "ferromagnetic", "kind_of_order_is_decided_in_this_method": false}, "notes_on_the_results": {"notes": ["Both edges belong to the majority spin.", "The structure was relaxed as a metal's, since r²SCAN+U leaves it no gap.", "The remaining notes are on the crystal's structure and ground state.", "The magnetic order is undecided, since the lowest states are too close to rank with confidence.", "The crystal comes out as a metal with its U, which suits insulators: a U favours moments, and an order of charges or orbitals that would open a gap can be missed."]}, "run_times": {"this_property": ["HSE06 single point with band energies, 3 runs (18 atoms, 108 k-points, bands at 5 k-points, spin-polarised): 70 to 85 s each on 16 vCPUs (AMD EPYC), summing to 3.9 min.", "PBEsol+U single point, 6 runs (18 atoms, 18 k-points, spin-polarised): 9 to 12 s each on 4 vCPUs (AMD EPYC), summing to 65 s.", "PBEsol+U search for the lowest filling of the orbitals (18 atoms, 18 k-points, spin-polarised, light settings): 84 s on 4 vCPUs (AMD EPYC).", "Together these used 72 vCPU-minutes."]}}